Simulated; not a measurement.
{"formula": "BaCuAsF", "space_group": "P4/nmm", "property": "plasma frequency and Fermi velocity", "method": {"name": "r²SCAN", "program": "The DFT code and BoltzTraP2 26.3.1", "known_error": "In our tests on 28 metals, its plasma frequencies missed the measured ones by 13% in the median and were mostly too high, most of all in the magnets Fe and FeSn, at 1.7 and 2.6 times the measured."}, "notes": ["BoltzTraP2 interpolated the bands from 798 irreducible k-points. The sums over the Fermi surface are at 300 K, without spin–orbit coupling. The plasma frequency is Drude's, unscreened. All electrons are taken to have one mean free path λ, which isn't calculated. Correlations that make electrons heavier are left out."], "structure": {"origin_choice": 2, "cell": {"a": 4.256, "c": 9.018}, "sites": [["Ba", "2c", 0.25, 0.25, 0.3273], ["Cu", "2a", 0.75, 0.25, 0], ["As", "2c", 0.25, 0.25, 0.8659], ["F", "2b", 0.75, 0.25, 0.5]], "relaxed_in": "r²SCAN", "starting_structure": "a calculated one, made by putting other elements into a structure from the Materials Project or the Crystallography Open Database and relaxing it with the learned potential PET-OMat"}, "values": {"plasma_frequency_eV": 3.37, "rms_fermi_velocity_1e5_m_per_s": 5.15, "resistivity_times_mean_free_path_1e-16_ohm_m2": 22.5, "lowest_plasma_frequency_eV": 0.24, "highest_plasma_frequency_eV": 4.12, "resistivity_times_mean_free_path_along_best_axis_1e-16_ohm_m2": 15.0, "resistivity_times_mean_free_path_along_worst_axis_1e-16_ohm_m2": null}, "ground_state": {"method": "r²SCAN", "program": "dft", "energy_above_hull_meV_per_atom": 11, "magnetic_order": "none"}, "notes_on_the_results": {"notes": ["The plasma frequency is 4.12 eV in the ab plane and 0.24 along c, with a root mean square of 3.37. On their own k-mesh, these sums have 0.33 states per eV and atom at the Fermi level.", "The resistivity times λ is 15.0 × 10⁻¹⁶ Ω m² in the ab plane and 4000 along c, with a harmonic mean of 22.5. A product of over 999 isn't given as a value, since it is only rough, and the k-mesh's noise can make it far too low."]}, "run_times": {"this_property": ["r²SCAN single point with band energies, 2 runs (8 atoms, 294 k-points): 18 s (bands at 126 k-points) and 20 s (bands at 56 k-points) on 4 vCPUs (AMD EPYC).", "r²SCAN single point with band energies, 5 runs (8 atoms, 294 k-points): from 10 s (bands at 320 k-points) to 13 s (bands at 798 k-points) on 16 vCPUs (AMD EPYC), summing to 54 s.", "BoltzTraP2, band interpolation and Boltzmann transport, 4 runs (8 atoms, 4 bands): from 5 s (56 irreducible k-points) to 9 s (798 irreducible k-points) on 4 vCPUs (AMD EPYC), summing to 25 s.", "Together these used 19 vCPU-minutes."]}}